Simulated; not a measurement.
{"material": "amorphous SiO₂/largely crystalline HfO₂ with an oxide layer of 75% In and 25% Ti", "family": "dipole layers between amorphous silica and largely crystalline hafnia", "design": {"dopant": "In", "codopant": "Ti", "share": 25}, "added_cations_1e14_per_cm2": {"In": 5.44, "Ti": 1.81}, "method": "Learned potentials made this structure. NEP89 quenched the two films, and PET-MAD relaxed them, and then, with every mass set to 25 u, melted the middle of the stack at 5000 K, held it at 3200 K for 4.5 ps, cooled it to 1400 K in 9 ps and then to 100 K, and relaxed it. r²SCAN at 500 eV (PAW, Γ point, dipole correction) then relaxed it for up to 12 steps, towards 0.12 eV/Å. Atoms tagged 0 stayed where the potentials put them, and those tagged 2 moved as one body. The undoped stacks' and crystalline oxides' values were calculated beforehand in the DFT code, with the same PAW files. A threshold shift is the vacuum step of a blank, which is the same stack with a layer of HfO₂, less this stack's.", "check_against_measurements": "This method missed its check: for six elements, differences between mean shifts were 0.32 V off, where 0.25 was allowed and predicting no change gives 0.44. That supports a large change's direction, and not its size. The other quantities are unchecked. No measured shift was compared for In. Measured with Ti alone, in other stacks: about +0.25 V for 1 nm of its oxide (Maeng et al., Applied Physics Letters 96, 082905, 2010).", "limits": "There is no silicon channel, gate metal or fixed charge, and the layer was put at the interface by hand. The potentials have no explicit long-range electrostatics. PET-MAD's energies favour large dipoles more than r²SCAN's do, so it probably exaggerates differences between layers. The slab's free faces can set its gap. The melt's height is fixed by an assumed volume for each oxide, which the added thickness mostly repeats.", "note": "This is one small glass. Its step scatters from glass to glass by 0.6 to 1.2 V, depending on the layer, so only the mean of many is a prediction. A state's shares are as the DFT code divides it among the atoms, and another division would give other shares.", "zero_of_the_shifts": "The blank only adds HfO₂ to HfO₂, which should shift nothing, yet its vacuum step lies 0.26 ± 0.05 V from that of the stack with no layer, for an unknown cause. So the zero of these shifts is unsure by about that much, and those from the blank were mostly more negative than the measured ones. This layer's mean shift is negative from the blank and positive from the stack with no layer, so the calculation doesn't show which way it moves a threshold.", "threshold_shift_of_all_cells_V": {"mean": -0.043, "standard_error": 0.065, "cells": 127, "mean_from_the_stack_with_no_layer": 0.22}, "r2SCAN": {"vacuum_step_hafnia_less_silica_eV": -1.563, "slab_gap_eV": 3.427, "highest_filled_state_shares": {"O": 0.94, "Si": 0.0, "Hf": 0.02, "In": 0.03, "Ti": 0.0}, "lowest_empty_state_shares": {"O": 0.52, "Si": 0.01, "Hf": 0.07, "In": 0.34, "Ti": 0.06}, "threshold_shift_V": 0.679, "largest_force_left_eV_per_angstrom": 0.07, "dopants": {"In": {"effective_coordination_number": 4.78, "oxygen_bond_angstrom": 2.125, "share_of_its_oxygens_on_Si": 0.27, "share_of_its_oxygens_on_Hf": 0.68}, "Ti": {"effective_coordination_number": 4.67, "oxygen_bond_angstrom": 1.911, "share_of_its_oxygens_on_Si": 0.1, "share_of_its_oxygens_on_Hf": 0.8}}, "Si_O_Si_bridges": 45, "oxygens_on_one_Si": 7, "O_O_bonds": 0}, "structure_from_the_learned_potentials": {"cell_angstrom": [10.5, 10.5, 29.0], "elements": "O Si O O O O Si O O O Si O O Si O O Si Si Si O O Si O O O Si Si O Si O O O Si O O Si Si O O Si O Si O Si O O O O Si Si O O Si O O Si O O Si O O O O O O O Si O O O Si O O O Hf O O O O O Hf O O Hf O O Hf O O O Hf O O O Hf O O O Hf O Hf O O O O O O O O O O O Hf O O Hf Hf Hf O O Hf O O Hf Hf Hf Hf Hf Hf Hf O O O Hf Hf Hf O O O O O O Hf O O In Ti In O Ti O O In O O In In In O O O O O O O", "tags": "010010001011001101110100101100110100100110001000000100100001011101101111112212221112112212212112212111222112122222112122222121222111111121111212111111111111111111111", "positions_angstrom": [[7.891, 5.193, 6.565], [9.262, 1.786, 10.867], [6.822, 0.282, 8.295], [1.609, 0.13, 8.246], [1.99, 1.451, 10.465], [0.536, 1.276, 6.124], [8.693, 3.921, 7.23], [8.406, 7.182, 8.267], [3.391, 9.038, 12.288], [0.491, 7.145, 8.159], [8.636, 4.9, 10.267], [7.823, 1.789, 10.09], [2.058, 3.404, 5.616], [9.74, 7.282, 9.205], [9.718, 6.098, 10.305], [7.256, 8.978, 9.961], [4.563, 2.6, 8.504], [3.078, 6.712, 14.391], [2.859, 5.309, 11.444], [7.236, 5.666, 10.682], [5.439, 8.671, 7.998], [8.504, 9.084, 10.951], [3.94, 5.146, 5.477], [1.858, 6.798, 5.886], [4.191, 5.565, 10.457], [4.308, 0.776, 6.175], [6.788, 6.818, 11.738], [8.956, 3.651, 11.264], [6.03, 9.64, 9.149], [7.02, 7.79, 6.092], [7.195, 7.892, 14.953], [3.633, 1.574, 12.591], [7.302, 1.797, 8.561], [9.794, 8.645, 10.07], [4.41, 7.724, 5.731], [0.564, 7.515, 6.563], [6.126, 6.657, 14.642], [9.622, 7.086, 5.935], [4.414, 2.258, 5.427], [3.11, 2.305, 11.266], [9.898, 8.849, 13.742], [1.221, 1.483, 9.048], [6.127, 2.892, 8.602], [3.434, 6.524, 6.213], [2.88, 6.076, 12.884], [3.928, 3.719, 7.549], [5.436, 10.142, 5.818], [4.317, 1.161, 7.767], [8.194, 6.815, 6.686], [3.628, 3.622, 5.96], [8.135, 2.38, 7.277], [1.912, 5.963, 10.237], [0.884, 2.815, 6.545], [3.536, 6.479, 7.822], [10.179, 1.53, 9.539], [1.424, 10.497, 6.624], [8.848, 4.271, 8.79], [2.868, 0.084, 5.887], [5.616, 8.594, 6.382], [6.524, 2.993, 16.335], [0.703, 9.109, 6.305], [8.067, 7.888, 12.05], [2.521, 3.766, 11.733], [4.951, 10.022, 10.282], [10.112, 3.799, 6.456], [4.135, 2.618, 10.049], [3.262, 6.508, 9.424], [1.507, 2.741, 8.061], [5.491, 7.703, 11.453], [8.833, 0.049, 11.567], [4.279, 8.724, 11.035], [3.424, 8.049, 9.846], [10.272, 2.722, 15.314], [6.474, 3.455, 19.156], [10.107, 0.693, 22.044], [8.36, 10.077, 21.757], [3.057, 0.978, 19.964], [6.608, 9.755, 23.569], [8.358, 7.353, 21.565], [8.355, 2.103, 21.558], [1.408, 1.858, 16.035], [3.442, 0.225, 15.7], [8.658, 3.467, 17.572], [4.856, 8.607, 23.146], [10.13, 6.067, 19.89], [10.2, 8.586, 19.637], [1.356, 8.609, 23.15], [1.356, 4.83, 21.76], [6.63, 1.055, 20.004], [4.856, 10.078, 21.754], [8.356, 3.354, 23.144], [4.759, 0.932, 17.944], [8.357, 4.828, 21.757], [4.632, 7.221, 14.55], [8.507, 7.301, 19.424], [3.108, 2.062, 23.513], [3.111, 7.313, 23.522], [1.231, 5.86, 17.967], [6.607, 5.942, 22.048], [8.264, 8.786, 18.078], [9.98, 10.098, 18.267], [1.033, 3.428, 17.598], [4.854, 4.83, 21.758], [6.603, 7.314, 23.517], [6.606, 2.062, 23.511], [4.745, 5.455, 17.933], [6.742, 0.434, 15.79], [4.853, 7.354, 21.562], [9.85, 7.329, 15.726], [4.854, 2.103, 21.557], [10.103, 2.061, 23.516], [1.356, 10.078, 21.757], [3.106, 0.693, 22.042], [1.353, 7.356, 21.567], [3.019, 6.12, 19.942], [8.228, 2.278, 19.45], [8.358, 8.606, 23.148], [6.782, 4.688, 17.501], [3.105, 9.755, 23.57], [1.353, 2.106, 21.56], [4.855, 3.354, 23.143], [10.108, 9.753, 23.573], [10.104, 7.311, 23.526], [2.85, 4.665, 17.327], [10.106, 5.944, 22.051], [1.465, 2.243, 19.412], [1.355, 3.356, 23.146], [6.608, 0.691, 22.042], [3.105, 5.944, 22.05], [1.385, 7.401, 19.353], [1.144, 8.816, 17.497], [3.218, 3.346, 19.005], [8.414, 0.96, 17.985], [8.299, 1.871, 16.123], [4.69, 7.078, 19.264], [4.856, 2.129, 19.504], [6.606, 4.502, 23.571], [10.159, 0.917, 19.863], [3.092, 8.51, 19.301], [1.385, 0.875, 17.826], [10.112, 3.481, 19.691], [10.106, 4.502, 23.573], [0.589, 8.86, 15.512], [3.104, 4.502, 23.573], [8.223, 1.901, 14.065], [9.428, 3.566, 13.416], [8.96, 7.265, 14.183], [3.318, 9.919, 17.831], [9.809, 10.491, 16.154], [10.126, 4.699, 18.351], [6.604, 6.55, 19.812], [2.194, 8.065, 14.632], [4.965, 1.656, 16.009], [6.435, 5.589, 15.77], [6.602, 6.092, 13.186], [9.662, 0.418, 13.565], [6.752, 9.139, 16.718], [3.033, 10.41, 13.645], [9.363, 5.592, 13.679], [10.239, 1.929, 12.227], [3.131, 2.936, 16.108], [8.482, 5.824, 18.014], [1.16, 0.361, 14.482], [2.807, 5.657, 15.582], [5.114, 8.444, 17.748]]}, "structure_after_r2SCAN": {"cell_angstrom": [10.5, 10.5, 29.0], "elements": "O Si O O O O Si O O O Si O O Si O O Si Si Si O O Si O O O Si Si O Si O O O Si O O Si Si O O Si O Si O Si O O O O Si Si O O Si O O Si O O Si O O O O O O O Si O O O Si O O O Hf O O O O O Hf O O Hf O O Hf O O O Hf O O O Hf O O O Hf O Hf O O O O O O O O O O O Hf O O Hf Hf Hf O O Hf O O Hf Hf Hf Hf Hf Hf Hf O O O Hf Hf Hf O O O O O O Hf O O In Ti In O Ti O O In O O In In In O O O O O O O", "tags": "010010001011001101110100101100110100100110001000000100100001011101101111112212221112112212212112212111222112122222112122222121222111111121111212111111111111111111111", "positions_angstrom": [[7.891, 5.193, 6.565], [9.27, 1.835, 10.832], [6.822, 0.282, 8.295], [1.609, 0.13, 8.246], [1.99, 1.425, 10.462], [0.536, 1.276, 6.124], [8.693, 3.921, 7.23], [8.406, 7.182, 8.267], [3.436, 8.989, 12.272], [0.491, 7.145, 8.159], [8.648, 4.901, 10.249], [7.821, 1.811, 10.086], [2.058, 3.404, 5.616], [9.74, 7.282, 9.205], [9.712, 6.11, 10.313], [7.26, 8.974, 9.928], [4.563, 2.6, 8.504], [3.023, 6.784, 14.269], [2.817, 5.271, 11.396], [7.225, 5.613, 10.644], [5.439, 8.671, 7.998], [8.501, 9.088, 10.917], [3.94, 5.146, 5.477], [1.858, 6.798, 5.886], [4.156, 5.541, 10.433], [4.308, 0.776, 6.175], [6.768, 6.796, 11.649], [9.015, 3.642, 11.213], [6.03, 9.64, 9.149], [7.02, 7.79, 6.092], [7.13, 8.03, 14.755], [3.592, 1.536, 12.6], [7.302, 1.797, 8.561], [9.8, 8.656, 10.051], [4.41, 7.724, 5.731], [0.564, 7.515, 6.563], [6.074, 6.785, 14.518], [9.622, 7.086, 5.935], [4.414, 2.258, 5.427], [3.104, 2.279, 11.264], [9.88, 8.778, 13.538], [1.221, 1.483, 9.048], [6.127, 2.892, 8.602], [3.434, 6.524, 6.213], [2.799, 6.091, 12.802], [3.928, 3.719, 7.549], [5.436, 10.142, 5.818], [4.317, 1.161, 7.767], [8.194, 6.815, 6.686], [3.628, 3.622, 5.96], [8.135, 2.38, 7.277], [1.872, 5.892, 10.178], [0.884, 2.815, 6.545], [3.536, 6.479, 7.822], [10.175, 1.553, 9.506], [1.424, 10.497, 6.624], [8.848, 4.271, 8.79], [2.868, 0.084, 5.887], [5.616, 8.594, 6.382], [6.443, 3.11, 16.12], [0.703, 9.109, 6.305], [8.039, 7.857, 11.965], [2.507, 3.735, 11.74], [4.928, 10.01, 10.259], [10.112, 3.799, 6.456], [4.132, 2.606, 10.052], [3.223, 6.484, 9.403], [1.507, 2.741, 8.061], [5.475, 7.66, 11.324], [8.779, 0.041, 11.55], [4.259, 8.695, 10.975], [3.346, 8.028, 9.831], [10.241, 2.706, 15.172], [6.401, 3.504, 18.975], [10.002, 0.71, 21.798], [8.255, 10.094, 21.511], [2.972, 0.961, 19.688], [6.503, 9.772, 23.322], [8.253, 7.37, 21.318], [8.25, 2.121, 21.311], [1.425, 1.903, 15.853], [3.309, 0.351, 15.588], [8.571, 3.491, 17.383], [4.752, 8.625, 22.9], [10.032, 6.096, 19.665], [10.053, 8.622, 19.47], [1.251, 8.626, 22.903], [1.251, 4.848, 21.513], [6.534, 1.08, 19.765], [4.751, 10.095, 21.508], [8.251, 3.372, 22.897], [4.743, 1.079, 17.692], [8.252, 4.846, 21.511], [4.571, 7.308, 14.398], [8.394, 7.322, 19.201], [3.003, 2.079, 23.267], [3.006, 7.33, 23.276], [1.098, 5.882, 17.749], [6.502, 5.959, 21.802], [8.122, 8.813, 17.895], [9.833, 10.083, 18.05], [0.971, 3.433, 17.411], [4.75, 4.847, 21.512], [6.498, 7.331, 23.27], [6.501, 2.08, 23.265], [4.661, 5.479, 17.749], [6.604, 0.535, 15.541], [4.748, 7.372, 21.316], [9.738, 7.267, 15.539], [4.75, 2.121, 21.311], [9.998, 2.078, 23.27], [1.251, 10.096, 21.51], [3.001, 0.71, 21.796], [1.248, 7.374, 21.321], [2.909, 6.161, 19.673], [8.142, 2.292, 19.222], [8.253, 8.624, 22.902], [6.706, 4.762, 17.34], [3.0, 9.772, 23.323], [1.248, 2.123, 21.313], [4.75, 3.372, 22.897], [10.003, 9.771, 23.326], [9.999, 7.329, 23.279], [2.76, 4.732, 17.194], [10.001, 5.962, 21.805], [1.358, 2.25, 19.18], [1.25, 3.374, 22.899], [6.504, 0.708, 21.795], [3.0, 5.962, 21.804], [1.248, 7.452, 19.109], [0.915, 8.781, 17.34], [3.108, 3.381, 18.851], [8.29, 0.976, 17.75], [8.166, 1.938, 15.923], [4.591, 7.127, 19.032], [4.793, 2.221, 19.277], [6.501, 4.52, 23.325], [10.043, 0.942, 19.616], [2.966, 8.537, 19.029], [1.28, 0.868, 17.588], [10.026, 3.505, 19.49], [10.001, 4.519, 23.327], [0.446, 8.812, 15.36], [3.0, 4.52, 23.327], [8.164, 1.972, 13.901], [9.499, 3.57, 13.33], [8.889, 7.239, 13.965], [3.304, 10.068, 17.719], [9.559, 10.366, 15.904], [10.036, 4.722, 18.146], [6.501, 6.546, 19.56], [2.139, 8.139, 14.504], [4.873, 1.786, 15.73], [6.387, 5.765, 15.684], [6.588, 6.118, 13.12], [9.567, 0.394, 13.519], [6.675, 9.259, 16.505], [2.908, 10.338, 13.576], [9.367, 5.598, 13.443], [10.248, 1.89, 12.186], [3.094, 3.048, 15.934], [8.424, 5.854, 17.797], [1.055, 0.336, 14.396], [2.747, 5.756, 15.474], [5.052, 8.551, 17.583]]}, "run_times": ["melt and quench of 2 cells with the learned potential PET-MAD, 64 runs (165 atoms): 2,012 to 5,506 s each on 4 vCPUs (AMD EPYC, Intel Xeon).", "r²SCAN relaxation, 127 runs (165 atoms): 102 to 1,129 s each on 16 vCPUs (AMD EPYC, Intel Xeon).", "HSE06 single point, 4 runs (165 atoms): 474 to 1,427 s each on 16 vCPUs (AMD EPYC, Intel Xeon)."]}